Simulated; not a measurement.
{"formula": "La3IrPt2Zn3", "space_group": "P-62m", "property": "relaxed structure and formation energy", "method": {"name": "r²SCAN", "program": "our DFT code", "known_error": "On alloys and other crystals with few anions or none in our tests, it missed measured formation enthalpies by 0.05 eV per atom and volumes by 1.5% on average. Its competing phases and elements may have used any of our builds. Put on one zero, their energies agreed within 0.13 meV per atom in nine of ten, but about one magnetic run in fifty ended in another state."}, "notes": ["A learned potential took the relaxation's first steps, and DFT finished it. No distortion of lower symmetry was looked for, except any that an order of spins or orbitals brings, so the crystal may be unstable against one.", "The values with spin–orbit coupling rest on a further run, with no atom moved. All the others leave it out. In our tests on six compounds, our DFT code and VASP differed by 0.01 eV per atom on average in the coupling's effect on the formation energy.", "The hull is built from a list of measured and predicted phases of these elements, in the same method. Most of those were relaxed by a learned potential and then loosely by DFT, which in a few left the potential's cell as it was.", "In our tests the cohesive energies of 22 transition metals missed by 0.4 eV per atom on average, and a compound carries its elements' errors in proportion.", "The states at the Fermi level are averaged over about 0.1 eV.", "The formation energy is relative to double hcp La, fcc Ir, fcc Pt and hcp Zn.", "Our list of phases has no other structure of this formula, so none was compared."], "values": {"formation_energy_eV_per_atom": -0.866, "energy_above_hull_meV_per_atom": 10, "cohesive_energy_eV_per_atom": 4.72, "band_gap_eV": 0.0, "states_at_fermi_level_per_eV_per_atom": 0.6, "unenhanced_sommerfeld_coefficient_mJ_per_K2_per_mol_of_atoms": 1.43, "density_g_per_cm3": 10.22, "volume_Å3_per_atom": 21.58, "magnetic_order": "none", "formation_energy_with_spin_orbit_eV_per_atom": -0.843, "band_gap_with_spin_orbit_eV": 0.0, "states_at_fermi_level_with_spin_orbit_per_eV_per_atom": 0.6, "dimensions_of_bonding": 3, "is_polar": false, "nearest_neighbours_Å": {"Ir–Zn": 2.64, "Pt–Zn": 2.95, "La–Ir": 3.02}, "neighbours": {"La": "1 Ir at 3.02 Å, 4 Pt at 3.04 Å, 6 Zn (4 at 3.33 and 2 at 3.39 Å) and 4 La at 3.88 Å", "Ir": "6 Zn at 2.64 Å and 3 La at 3.02 Å", "Pt": "3 Zn at 2.95 Å and 6 La at 3.04 Å", "Zn": "2 Ir at 2.64 Å, 2 Zn at 2.89 Å, 2 Pt at 2.95 Å and 6 La (4 at 3.33 and 2 at 3.39 Å)"}, "lowest_mixture_of_other_formulas": [{"formula": "LaPtZn", "space_group": "Pnma", "share_of_atoms": 0.667, "formation_energy_eV_per_atom": -0.972, "structure_is_by_analogy": true}, {"formula": "LaIrZn", "space_group": "Pnma", "share_of_atoms": 0.333, "formation_energy_eV_per_atom": -0.681, "structure_is_by_analogy": true}], "energy_above_that_mixture_meV_per_atom": 10}, "structure": {"cell": {"a": 7.402, "c": 4.093}, "sites": [["La", "3f", 0.4086, 0, 0], ["Ir", "1a", 0, 0, 0], ["Pt", "2d", "1/3", "2/3", 0.5], ["Zn", "3g", 0.7743, 0, 0.5]], "relaxed_in": "r²SCAN", "before_relaxation": {"source": "a calculated one from the Open Quantum Materials Database", "space_group": "P-62m", "cell": {"a": 7.417, "c": 4.103}, "sites": [["La", "3f", 0.4071, 0, 0], ["Ir", "1a", 0, 0, 0], ["Pt", "2d", "1/3", "2/3", 0.5], ["Zn", "3g", 0.7693, 0, 0.5]]}}, "notes_on_the_results": {"notes": ["No lower state came from starting with parallel spins."]}, "run_times": {"relaxation_and_ground_state": ["The learned potential PET-MAD, first guess at the structure, which DFT may not use (9 atoms): 14 s on 4 vCPUs (AMD EPYC).", "Our DFT code, r²SCAN single point, 5 runs (9 atoms): from 12 s (225 k-points, light settings) to 26 s (588 k-points) on 4 vCPUs (AMD EPYC), summing to 93 s.", "Our DFT code, r²SCAN relaxation (9 atoms, 225 k-points, 5 steps): 29 s on 4 vCPUs (Intel Xeon).", "Our DFT code, r²SCAN single point with band energies (9 atoms, 270 k-points, bands at 120 k-points): 13 s on 16 vCPUs (AMD EPYC).", "Our DFT code, r²SCAN single point with density of states (9 atoms, 112 k-points, 896-point k-mesh for the density of states): 19 s on 4 vCPUs (AMD EPYC).", "Our DFT code, r²SCAN+SOC single point with density of states (9 atoms, 112 k-points, 896-point k-mesh for the density of states): 28 s on 16 vCPUs (AMD EPYC).", "Together these used 21 vCPU-minutes."]}}